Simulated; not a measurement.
{"formula": "Ca2Ni3Rh", "space_group": "R-3m", "property": "electric field gradients and quadrupole couplings", "method": {"name": "r²SCAN", "program": "our DFT code", "known_error": "In our tests on 74 crystals, none a known magnet or with a U, 83 quadrupole couplings lay typically 10% from the measured ones, but small ones can be far off, and in four salts with nearly degenerate d orbitals Fe's Mössbauer splittings were mostly 1.6 to 3 times too large."}, "notes": ["The gradients are for atoms at rest. Vzz is the tensor's principal value of largest size. A coupling is the size of eQVzz/h, for the isotope's tabulated quadrupole moment Q (Stone, IAEA, INDC(NDS)-0833, 2021).", "The gradient at Ni is less sure than the known error says. In our repeats of gradients over 0.3 × 10²¹ V/m² that passed our other checks, our DFT code's and VASP's sizes differed by over a quarter at 17 of 48 sites of Ni and 12 of 44 of Ir, against 4% of all others.", "The gradients are those of the magnetic state, whose order, uneven filling of the orbitals or slight distortion can give a site a gradient or an asymmetry that the structure's symmetry forbids. Where it makes a site's atoms differ, the largest is given. An NQR line leaves out the hyperfine field of that order, which would split it."], "caution": "Some of these results are doubtful; see the notes after them.", "structure": {"cell": {"a": 5.046, "c": 12.751}, "sites": [["Ca", "6c", 0, 0, 0.3755], ["Ni", "9d", 0.5, 0, 0.5], ["Rh", "3a", 0, 0, 0]], "relaxed_in": "r²SCAN", "starting_structure": "a calculated one from the Alexandria database"}, "values": {"sites": {"Ca": {"Vzz_1e21_V_per_m2": 0.59, "asymmetry": 0.0, "Vzz_axis": "along c (towards a neighbouring Ca)", "isotope": "43Ca", "quadrupole_coupling_size_MHz": 0.584, "highest_NQR_line_MHz": 0.125}, "Ni": {"Vzz_1e21_V_per_m2": -1.3, "asymmetry": 0.09, "isotope": "61Ni", "quadrupole_coupling_size_MHz": 5.1, "highest_NQR_line_MHz": 2.55}, "Rh": {"Vzz_1e21_V_per_m2": -7.42, "asymmetry": 0.0}}}, "ground_state": {"method": "r²SCAN", "program": "our DFT code", "energy_above_hull_meV_per_atom": 0, "magnetic_order": "ferromagnetic", "kind_of_order_is_decided_in_this_method": false}, "notes_on_the_results": {"notes": ["At Ni and Rh, a coarser mesh of k-points may change the gradient by up to a quarter, or by 0.04 × 10²¹ V/m² where it is small.", "The remaining notes are on the crystal's structure and ground state.", "DFT often gives a metal weak moments that the real one lacks, so this one's may not be real."]}, "run_times": {"this_property": ["Our DFT code, r²SCAN single point with electric field gradients, 2 runs (6 atoms, spin-polarised): 43 s (2,000 k-points) and 71 s (16×16×16 k-mesh) on 16 vCPUs (AMD EPYC)."]}}